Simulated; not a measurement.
{"material": "amorphous Fe₆₄Ni₁₈B₁₀Ta₈", "nominal_atomic_percent": {"B": 10.0, "Fe": 64.0, "Ni": 18.0, "Ta": 8.0}, "how_its_cells_were_made": "The learned potential PET-OMat-S 1.0 cooled 4 melts of about 100 atoms (starting temperature 4000 to 4400 K) at 110 to 120 K/ps, with its pressure corrected to DFT's, to 45% of their starting temperature, and then to 300 K in a few ps. VASP, in r²SCAN at one k-point, with collinear spin from a ferromagnetic start, then relaxed each glass's atoms and volume at 0 K. So fast a quench leaves more disorder than a real glass has, and the composition may really crystallise or unmix.", "cell": "Number 3 of 4. One cell's values scatter about the glass's.", "atoms_in_the_cell": {"B": 10, "Fe": 64, "Ni": 18, "Ta": 8}, "structure": {"method": "A learned potential's quench, relaxed in r²SCAN by VASP.", "cubic_cell_side_angstrom": 10.509, "positions_angstrom": {"B": [[2.12, 2.78, 5.77], [8.7, 1.67, 4.77], [2.42, 9.94, 6.24], [1.63, 5.61, 3.46], [5.13, 9.18, 4.26], [5.93, 2.89, 8.13], [7.75, 3.94, 2.7], [1.21, 5.91, 6.61], [7.76, 8.04, 7.36], [7.52, 5.33, 9.91]], "Fe": [[3.25, 4.3, 9.63], [0.33, 6.47, 2.07], [8.88, 8.95, 5.4], [3.02, 9.14, 4.29], [10.29, 0.31, 3.76], [0.78, 9.09, 5.06], [9.75, 4.86, 6.74], [7.99, 10.47, 3.49], [4.84, 4.52, 7.81], [6.06, 3.54, 5.96], [8.74, 4.09, 4.68], [9.52, 8.54, 9.37], [8.34, 10.0, 7.65], [5.68, 0.55, 3.57], [5.96, 3.77, 10.5], [5.13, 5.85, 5.68], [9.66, 2.02, 0.16], [2.17, 4.68, 1.76], [4.14, 7.94, 9.05], [10.45, 6.61, 4.68], [3.38, 1.07, 2.86], [8.52, 6.35, 8.35], [1.45, 8.25, 9.1], [0.62, 10.49, 10.14], [1.59, 9.74, 2.38], [1.04, 4.54, 5.1], [9.78, 8.46, 3.16], [4.53, 0.22, 5.76], [8.51, 4.07, 0.84], [9.39, 6.22, 0.1], [9.81, 1.41, 8.39], [5.08, 9.87, 10.24], [3.04, 6.14, 7.88], [4.85, 7.22, 3.71], [7.13, 7.98, 3.38], [4.92, 7.59, 1.02], [0.46, 9.81, 7.61], [9.43, 10.4, 1.42], [4.27, 2.44, 4.82], [7.21, 4.47, 8.04], [9.39, 3.97, 9.02], [3.8, 5.02, 3.7], [3.79, 2.36, 7.3], [0.14, 2.48, 4.94], [10.01, 7.52, 6.99], [6.58, 8.73, 5.65], [7.0, 2.47, 4.06], [5.26, 3.19, 2.65], [2.0, 0.87, 4.72], [8.26, 2.59, 6.77], [10.44, 4.25, 2.83], [5.2, 5.89, 9.73], [4.6, 1.91, 9.54], [7.9, 10.51, 9.94], [9.18, 2.24, 2.84], [8.43, 8.11, 1.29], [3.46, 2.91, 1.03], [3.25, 4.48, 6.06], [0.55, 5.99, 8.68], [6.0, 0.94, 7.74], [1.85, 7.92, 6.82], [6.87, 5.9, 1.36], [2.58, 6.64, 5.01], [2.32, 3.2, 3.65]], "Ni": [[2.87, 8.89, 0.5], [6.07, 6.79, 7.62], [9.77, 0.62, 6.1], [7.53, 2.29, 9.29], [4.38, 9.41, 2.35], [2.83, 0.68, 0.4], [5.97, 9.22, 7.98], [8.62, 5.96, 2.96], [0.45, 8.34, 0.81], [0.56, 4.29, 0.21], [5.02, 1.09, 1.25], [4.49, 5.3, 1.48], [1.43, 3.88, 7.5], [2.71, 7.24, 2.5], [7.18, 0.61, 5.71], [6.7, 9.71, 1.49], [1.49, 1.34, 7.04], [6.41, 5.11, 3.71]], "Ta": [[7.79, 6.38, 5.61], [7.28, 1.76, 1.44], [4.24, 8.22, 6.37], [1.65, 2.33, 9.44], [3.2, 10.31, 8.4], [2.4, 6.48, 0.05], [6.97, 7.82, 9.81], [1.01, 1.86, 1.93]]}}, "density": {"method": "The volume that VASP's r²SCAN gave after the learned potential's quench.", "known_error": "Against 31 measured amorphous metals it was 3% high on average, and its root-mean-square error in a change was 9%.", "g_per_cm3": 8.85}}